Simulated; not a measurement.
{"formula": "TmWO4Cl", "space_group": "P-1", "property": "electric field gradients and quadrupole couplings", "method": {"name": "r²SCAN", "program": "our DFT code", "known_error": "In our tests on 74 crystals, 83 quadrupole couplings of various elements lay typically 10% from the measured ones, and within 25% four times in five, though small ones can be far off."}, "notes": ["The gradients are for atoms at rest. Vzz is the tensor's principal value of largest size. A coupling is the size of eQVzz/h, for the isotope's tabulated quadrupole moment Q (Stone, IAEA, INDC(NDS)-0833, 2021). A site's number counts its element's sites in the structure's order.", "Spin–orbit coupling is left out, which can move the gradients at and beside W. In our tests it moved some heavy elements' by next to nothing, and Bi's in Bi₂Se₃ by over half.", "We haven't compared a gradient at W with measurement, so the known error doesn't cover it.", "Any hyperfine field from the 4f moments of Tm is left out.", "The remaining notes are on the crystal's structure and ground state.", "Tm is calculated as trivalent, with its 4f electrons held in the core, so their moment and levels are left out. Its PAW file is pslibrary's, regenerated with an added f projector that was set by agreement with VASP.", "Tm's empty 4f level may really lie below the conduction band, and narrow the gap.", "The gap in r²SCAN is usually too narrow, unless a real 4f level lies inside it.", "The ground state's values with spin–orbit coupling are our DFT code's without it, plus the changes that VASP finds in r²SCAN, since our DFT code can't add it with our PAW files that hold 4f electrons in the core."], "caution": "Some of these results are doubtful; see the notes after them.", "values": {"sites": {"Tm": {"Vzz_1e21_V_per_m2": null}, "W": {"Vzz_1e21_V_per_m2": 9.67, "asymmetry": 0.66}, "O1": {"Vzz_1e21_V_per_m2": -2.56, "asymmetry": 0.98, "isotope": "17O", "quadrupole_coupling_size_MHz": 1.58, "highest_NQR_line_MHz": 0.42}, "O2": {"Vzz_1e21_V_per_m2": 2.33, "asymmetry": 0.55, "isotope": "17O", "quadrupole_coupling_size_MHz": 1.44, "highest_NQR_line_MHz": 0.411}, "O3": {"Vzz_1e21_V_per_m2": 2.59, "asymmetry": 0.64, "isotope": "17O", "quadrupole_coupling_size_MHz": 1.6, "highest_NQR_line_MHz": 0.45}, "O4": {"Vzz_1e21_V_per_m2": 3.49, "asymmetry": 0.83, "isotope": "17O", "quadrupole_coupling_size_MHz": 2.16, "highest_NQR_line_MHz": 0.587}, "Cl": {"Vzz_1e21_V_per_m2": 4.01, "asymmetry": 0.72, "Vzz_axis": "at 41° to its shortest bond (to Tm)", "isotope": "35Cl", "quadrupole_coupling_size_MHz": 7.92, "highest_NQR_line_MHz": 4.29}}}, "structure": {"cell": {"a": 5.904, "b": 6.513, "c": 6.859, "alpha": 73.71, "beta": 76.99, "gamma": 70.55}, "sites": [["Tm", "2i", 0.2419, 0.2024, 0.3687], ["W", "2i", 0.3817, 0.3553, 0.7646], ["O", "2i", 0.092, 0.5194, 0.6991], ["O", "2i", 0.3581, 0.2526, 0.0321], ["O", "2i", 0.4195, 0.4752, 0.3108], ["O", "2i", 0.4759, 0.1288, 0.631], ["Cl", "2i", -0.0005, 0.031, 0.7303]], "relaxed_in": "r²SCAN", "starting_structure": "a calculated one from the Materials Project"}, "ground_state": {"method": "r²SCAN", "program": "our DFT code", "energy_above_hull_meV_per_atom": 0, "magnetic_order_without_4f_moments": "none"}, "notes_on_the_results": {"notes": ["In 10²¹ V/m², Vzz comes out as −11.4 (asymmetry 0.44) at Tm. That isn't given as a value, since the 4f electrons are frozen as a round shell, which leaves out their own gradient.", "By Löwdin's projections, Cl's p orbital along the axis of Vzz holds 1.78 electrons, and the two across it 1.87 each on average. These counts move charge from anions to cations, so they compare only between sites with like neighbours, and to about 0.03 electron. In our tests an imbalance of under 0.2 electron followed the gradient poorly.", "Where the asymmetry is near 1, Vzz's sign and axis say little."]}, "run_times": {"this_property": ["Our DFT code, r²SCAN single point with electric field gradients (14 atoms, 192 k-points): 10 s on 16 vCPUs (AMD EPYC).", "Our DFT code, r²SCAN single point (14 atoms, 192 k-points): 15 s on 16 vCPUs (AMD EPYC).", "Together these used 6.7 vCPU-minutes."]}}